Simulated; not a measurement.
{"molecule": "ScCl3(NCMe)", "what": "How (acetonitrile)trichloroscandium ionises, takes up an electron and breaks into ions, in the gas", "formula": "C2H3Cl3NSc", "ligands": {"NCMe": "acetonitrile"}, "about": "Each species is calculated as one molecule in vacuum, in its lowest form found. Molecules are chosen to fill series, and some have never been made.", "series": ["The ions of MCl3(NCMe), in the gas", "The ions of ScCl3L (L neutral), in the gas", "Ions by the loss of Cl from MCl3(NCMe), in the gas", "Ions by the loss of Cl from ScCl3L (L neutral), in the gas", "Ions by the loss of NCMe from MCl3(NCMe), in the gas", "Ions by the loss of L from ScCl3L (L neutral), in the gas"], "method": {"program": "PySCF 2.15.1, with density fitting. Our own code converges most of its orbitals, by direct minimisation, moves the atoms, and does some of its sums in a faster order.", "structures": "Relaxed in ωB97X-D3(BJ) and def2-TZVP (def2-SVP on C and H past 12 atoms), with core potentials beyond Kr, and with diffuse s and p functions for an anion. Differences of its forces gave the harmonic vibrations. Hirshfeld's charges and spins rest on spherical, spin-restricted Hartree–Fock atoms in their ground configurations, with fractional fillings.", "search": "A neutral's shapes, conformers and spins were searched with the learned potential OrbMol-v2, and then with DFT. Each ion was relaxed in its likely spins, first in def2-SVP, from the neutral's structure, from forms that the potential proposed and, with up to 8 atoms, from stretched and bent ones. It's the lowest form that any start reached, even if its bonds changed. Other isomers weren't searched for, and may lie lower. Anions were also given a start with an acetonitrile bound side-on. For ScCl2(NCMe), a low form with other bonds that the search had passed over was then tried in ωB97M-V. DFT then also relaxed ScCl2(NCMe)⁻ from the potential's forms with an acetonitrile split into CH3 and CN on the metal. Whatever its spin, such a further form is given only if, with the shared terms, it's over 0.05 eV below the first in ωB97M-V, and below it in another functional too.", "energies": "Differences of single points on those structures, with all electrons and scalar relativity (X2C), in x2c-TZVPPall with diffuse s, p and d functions (on H, x2c-TZVPall with a diffuse s). Each electronic state is the lowest found in ωB97X-D3(BJ), and the other methods start from it. Open shells are unrestricted, and so is a singlet where that was found to lower it. The main method is ωB97M-V, whose VV10 term is added after convergence, and B2GP-PLYP is a double hybrid. Each species has the spin that is lowest in ωB97M-V, unless all three other functionals put another lower. PBE0, and r²SCAN more so, tend to spread a hole or an extra electron too widely, which makes such ions too stable. An anion counts only if it holds its electron, in ωB97M-V and at its own structure, since the energy of one that doesn't depends on the basis.", "CCSD(T)": "On BHandHLYP's determinant of the same state, in x2c-QZVPPall with diffuse s to f functions (on H, x2c-TZVPPall with diffuse s and p). The empty orbitals are cut to the natural ones with fillings over about 10⁻⁴, and MP2 adds the rest. The valence is correlated, with the outer core of groups 1 to 12 and the filled d shell of groups 13 and 14. It isn't extrapolated to a complete basis.", "shared_terms": "Every method's value includes the same spin–orbit shift, from two-component X2C with Boettger's screening, in a split-valence basis, with 30% exact and 70% non-collinear Slater exchange, whose spin part is scaled where a transition metal's spin would otherwise change. In tests that scaling itself lowered a state by up to 0.14 eV (2% of an ionisation energy), and which states had it isn't recorded. The shift can also miss much of a degenerate level's lowering, which matters most in small radicals of heavy metals. Adiabatic values and thresholds are for 0 K, with the same unscaled zero-point energies. Vertical ones have none. An affinity is positive where the anion lies below the neutral.", "neutrals_whose_search_was_refined_in_PBE0-D3(BJ)_in_dft": ["ScCl3(NCMe)", "ScCl3", "MeCN"]}, "checks_against_measurements": ["On 24 measured vertical ionisation energies of transition metals' compounds (d⁰ and d¹⁰ halides and oxides, metallocenes and two carbonyls), ωB97M-V is off by a mean of 0.22 eV (2.3%), which passes the limit of 5% that was set beforehand, as do its trends. It had no case like this one, so this counts as unchecked.", "On 23 measured adiabatic ionisation energies of transition metals' compounds (small oxides, carbonyls, Cp compounds and three monofluorides), ωB97M-V is off by a mean of 0.22 eV (2.9%), which passes the limit of 5% that was set beforehand, as do its trends. It had no case like this one, so this counts as unchecked.", "On 36 measured adiabatic electron affinities of transition metals' compounds (mostly oxides and carbonyls, with only two halides), ωB97M-V is off by a mean of 0.20 eV (9.8%), which passes the limit of 12% that was set beforehand, as do its trends. It had no case like this one, so this counts as unchecked.", "On 14 measured vertical detachment energies (two thirds of them of metal halides' closed-shell anions), ωB97M-V is off by a mean of 0.13 eV (2.7%), but that is too few to judge. It gave no value for 1 more. Its mean signed error is -2.0%, and its largest is 0.22 eV. Its differences between related molecules are 17% off, and 5 of the 5 that are clearly not zero have the right sign. The other methods' mean errors are PBE0-D3(BJ) 11.1% on 14, r²SCAN-D4 15.0% on 14, B2GP-PLYP-D3(BJ) 5.4% on 14, CCSD(T) 1.2% on 14.", "On 16 measured thresholds of dissociative ionisation (of halomethanes, three hydrides and three carbonyls), ωB97M-V is off by a mean of 0.25 eV (2.1%), which passes the limit of 3% that was set beforehand, as do its trends. It had no case like this one, so this counts as unchecked.", "Vertical affinities and the other thresholds have no check of their own."], "check_of_the_search": "120 of these molecules, of up to 25 atoms, were drawn at random and calculated again from other starts, with twice the search. Of 63 main-group ones, 59 kept their ionisation energies and adiabatic affinity within 0.05 eV (about 0.5% of an ionisation energy), and in 1 a value changed by over 0.2 eV or only one search found the ion. Of 57 with a transition metal, 54 kept their ionisation energies and adiabatic affinity within 0.05 eV (about 0.5% of an ionisation energy), and in none a value changed by over 0.2 eV or only one search found the ion.", "check_in_a_second_code": "Psi4 1.11 repeated ωB97M-V's single points for 56 small molecules drawn at random, from its own first guess and with no search for the electronic state. Of 99 adiabatic ionisation energies and affinities, 88 agree within 0.02 eV (about 0.2% of an ionisation energy, or 1% of an affinity), and 9 differ by over 0.1 eV. In 8 of those Psi4's total energies are the higher, as they would be if it stopped in a higher state. The median difference is 0.3 meV. ", "doubts": ["Some of these results are doubtful; see the notes after them."], "ionisation": {"vertical_ionisation_energy": {"eV": {"ωB97M-V": 10.61, "PBE0-D3(BJ)": 10.1, "r²SCAN-D4": 9.83, "B2GP-PLYP-D3(BJ)": 10.46, "CCSD(T)": 10.74}, "agreement": "They agree on its sign, and span 0.91 eV (9% of ωB97M-V's).", "of_which_eV": {"spin–orbit": -0.01}}, "adiabatic_ionisation_energy": {"eV": {"ωB97M-V": 9.77, "PBE0-D3(BJ)": 9.56, "r²SCAN-D4": 9.53, "B2GP-PLYP-D3(BJ)": 9.78, "CCSD(T)": 9.92}, "agreement": "They agree on its sign, and span 0.39 eV (4% of ωB97M-V's).", "of_which_eV": {"zero-point": -0.01, "spin–orbit": 0.0}}, "the_ion's_relaxation_from_the_neutral's_structure_in_ωB97M-V_eV": -0.84, "the_orbital_that_is_emptied_in_ωB97M-V": {"percent_on": {"Cl 3p": 100}, "rms_radius_Å": 2.5, "without_that_electron_it_is_a": "doublet"}}, "attachment": {"vertical_electron_affinity": {"eV": {"ωB97M-V": 0.19, "PBE0-D3(BJ)": 0.46, "r²SCAN-D4": 0.55, "B2GP-PLYP-D3(BJ)": 0.05, "CCSD(T)": -0.03}, "agreement": "They leave its sign open, as one is within 0.05 eV of zero, and span 0.58 eV (305% of ωB97M-V's).", "of_which_eV": {"spin–orbit": 0.0}}, "adiabatic_electron_affinity": {"the_ion_is": "rearranged", "eV": {"ωB97M-V": 1.44, "PBE0-D3(BJ)": 1.55, "r²SCAN-D4": 1.61, "B2GP-PLYP-D3(BJ)": 1.37, "CCSD(T)": 1.37}, "agreement": "They agree on its sign, and span 0.24 eV (17% of ωB97M-V's).", "of_which_eV": {"zero-point": 0.04, "spin–orbit": 0.0}}, "anion's_vertical_detachment_energy": {"the_ion_is": "rearranged", "eV": {"ωB97M-V": 3.37, "PBE0-D3(BJ)": 3.43, "r²SCAN-D4": 3.32, "B2GP-PLYP-D3(BJ)": 3.25, "CCSD(T)": 3.22}, "agreement": "They agree on its sign, and span 0.21 eV (6% of ωB97M-V's).", "of_which_eV": {"spin–orbit": 0.0}}, "the_ion's_relaxation_from_the_neutral's_structure_in_ωB97M-V_eV": -1.21, "the_extra_electron's_orbital_in_the_relaxed_anion_in_ωB97M-V": {"percent_on": {"N 2p": 35, "C 2p": 25, "Sc 3d": 13, "C 2s": 6, "Cl 3p": 6, "beyond the free atoms' filled and partly filled shells": 11}, "rms_radius_Å": 1.8, "without_that_electron_it_is_a": "singlet"}, "notes": ["ScCl3(NCMe)⁻ has 1 new Sc–C contact at a bonding distance (2.28 Å).", "A spectrum is unlikely to show the adiabatic value, since that form is so unlike the neutral, and a barrier may lie between them.", "In the search's def2-SVP, the lowest form with the neutral's bonds is a doublet 0.2 eV higher, which may not be a minimum."]}, "breaking": {"a_threshold_is": "The least energy that an electron has to bring, for two parts at rest in their lowest forms. An ion can appear later than that, since no barrier or rate of breaking is calculated, and attachment happens only at the molecule's resonances, which aren't calculated either. A negative threshold means that the step gives out energy. To break a bond into neutrals or an ion pair, an electron usually has to excite the molecule first, which can take several eV more than the energy given. Only the breaks that are listed were calculated, and another, such as one within a ligand or the loss of H2 or HX, may need less.", "breaks": [{"parts": [{"species": "ScCl2(NCMe)", "name": "(acetonitrile)dichloroscandium", "spins": {"ScCl2(NCMe)": "doublet", "ScCl2(NCMe)⁺": "singlet", "ScCl2(NCMe)⁻": "singlet"}, "in_ωB97M-V_eV": {"adiabatic ionisation energy": 6.02, "adiabatic electron affinity, to ScCl2(NCMe)⁻ (rearranged)": 3.47}, "notes": ["ScCl2(NCMe) has 1 further Sc–C contact at a bonding distance (2.28 Å).", "ScCl2(NCMe)⁻ has 1 stretched or broken C–C bond (4.40 Å) and 1 new Sc–C contact at a bonding distance (2.18 Å).", "In the search's def2-SVP, the lowest form with the neutral's bonds is a singlet 0.9 eV higher, which may not be a minimum."]}, {"species": "Cl", "name": "chlorine atom", "spins": {"Cl": "doublet", "Cl⁺": "triplet", "Cl⁻": "singlet"}, "in_ωB97M-V_eV": {"adiabatic ionisation energy": 12.99, "adiabatic electron affinity": 3.59}}], "thresholds": [{"bond dissociation energy at 0 K": "ScCl3(NCMe) → ScCl2(NCMe) + Cl", "eV": {"ωB97M-V": 5.01, "PBE0-D3(BJ)": 4.82, "r²SCAN-D4": 4.83, "B2GP-PLYP-D3(BJ)": 5.11, "CCSD(T)": 5.16}, "agreement": "They agree on its sign, and span 0.34 eV (7% of ωB97M-V's).", "of_which_eV": {"zero-point": -0.06, "spin–orbit": -0.04}}, {"dissociative ionisation": "e⁻ + ScCl3(NCMe) → ScCl2(NCMe)⁺ + Cl + 2 e⁻", "eV": {"ωB97M-V": 11.03, "PBE0-D3(BJ)": 10.97, "r²SCAN-D4": 11.03, "B2GP-PLYP-D3(BJ)": 11.08, "CCSD(T)": 11.14}, "agreement": "They agree on its sign, and span 0.17 eV (2% of ωB97M-V's).", "of_which_eV": {"zero-point": -0.04, "spin–orbit": -0.04}, "dissociation_energy_of_ScCl3(NCMe)⁺_into_these_in_ωB97M-V_eV": 1.26}, {"dissociative ionisation": "e⁻ + ScCl3(NCMe) → ScCl2(NCMe) + Cl⁺ + 2 e⁻", "eV": {"ωB97M-V": 17.99, "PBE0-D3(BJ)": 17.79, "r²SCAN-D4": 17.86, "B2GP-PLYP-D3(BJ)": 18.0, "CCSD(T)": 18.06}, "agreement": "They agree on its sign, and span 0.27 eV (2% of ωB97M-V's).", "of_which_eV": {"zero-point": -0.06, "spin–orbit": -0.01}, "dissociation_energy_of_ScCl3(NCMe)⁺_into_these_in_ωB97M-V_eV": 8.23}, {"dissociative attachment": "e⁻ + ScCl3(NCMe) → ScCl2(NCMe)⁻ (rearranged) + Cl", "eV": {"ωB97M-V": 1.54, "PBE0-D3(BJ)": 1.78, "r²SCAN-D4": 1.78, "B2GP-PLYP-D3(BJ)": 1.67, "CCSD(T)": 1.55}, "agreement": "They agree on its sign, and span 0.24 eV (16% of ωB97M-V's).", "of_which_eV": {"zero-point": -0.22, "spin–orbit": -0.04}, "dissociation_energy_of_ScCl3(NCMe)⁻_into_these_in_ωB97M-V_eV": 2.98}, {"dissociative attachment": "e⁻ + ScCl3(NCMe) → ScCl2(NCMe) + Cl⁻", "eV": {"ωB97M-V": 1.42, "PBE0-D3(BJ)": 1.3, "r²SCAN-D4": 1.26, "B2GP-PLYP-D3(BJ)": 1.6, "CCSD(T)": 1.64}, "agreement": "They agree on its sign, and span 0.38 eV (27% of ωB97M-V's).", "of_which_eV": {"zero-point": -0.06, "spin–orbit": 0.0}, "dissociation_energy_of_ScCl3(NCMe)⁻_into_these_in_ωB97M-V_eV": 2.86}, {"ion pair": "e⁻ + ScCl3(NCMe) → ScCl2(NCMe)⁺ + Cl⁻ + e⁻", "eV": {"ωB97M-V": 7.45, "PBE0-D3(BJ)": 7.45, "r²SCAN-D4": 7.46, "B2GP-PLYP-D3(BJ)": 7.57, "CCSD(T)": 7.62}, "agreement": "They agree on its sign, and span 0.17 eV (2% of ωB97M-V's).", "of_which_eV": {"zero-point": -0.04, "spin–orbit": 0.0}}]}, {"parts": [{"species": "ScCl3", "name": "scandium trichloride", "spins": {"ScCl3": "singlet", "ScCl3⁺": "doublet", "ScCl3⁻": "doublet"}, "in_ωB97M-V_eV": {"adiabatic ionisation energy": 10.93, "adiabatic electron affinity": 1.92}}, {"species": "MeCN", "name": "acetonitrile", "spins": {"MeCN": "singlet", "MeCN⁺": "doublet"}, "in_ωB97M-V_eV": {"adiabatic ionisation energy": 11.86}, "notes": ["No form of MeCN⁻ was found that holds its electron and lies less than 1 eV above MeCN, in ωB97X-D3(BJ) and without zero-point energy."]}], "thresholds": [{"bond dissociation energy at 0 K": "ScCl3(NCMe) → ScCl3 + MeCN", "eV": {"ωB97M-V": 1.37, "PBE0-D3(BJ)": 1.38, "r²SCAN-D4": 1.39, "B2GP-PLYP-D3(BJ)": 1.47, "CCSD(T)": 1.49}, "agreement": "They agree on its sign, and span 0.12 eV (9% of ωB97M-V's).", "of_which_eV": {"zero-point": -0.05, "spin–orbit": 0.0}}, {"dissociative ionisation": "e⁻ + ScCl3(NCMe) → ScCl3⁺ + MeCN + 2 e⁻", "eV": {"ωB97M-V": 12.3, "PBE0-D3(BJ)": 12.11, "r²SCAN-D4": 12.04, "B2GP-PLYP-D3(BJ)": 12.41, "CCSD(T)": 12.55}, "agreement": "They agree on its sign, and span 0.51 eV (4% of ωB97M-V's).", "of_which_eV": {"zero-point": -0.05, "spin–orbit": 0.0}, "dissociation_energy_of_ScCl3(NCMe)⁺_into_these_in_ωB97M-V_eV": 2.53}, {"dissociative ionisation": "e⁻ + ScCl3(NCMe) → ScCl3 + MeCN⁺ + 2 e⁻", "eV": {"ωB97M-V": 13.24, "PBE0-D3(BJ)": 13.16, "r²SCAN-D4": 13.06, "B2GP-PLYP-D3(BJ)": 13.53, "CCSD(T)": 13.63}, "agreement": "They agree on its sign, and span 0.57 eV (4% of ωB97M-V's).", "of_which_eV": {"zero-point": -0.19, "spin–orbit": 0.0}, "dissociation_energy_of_ScCl3(NCMe)⁺_into_these_in_ωB97M-V_eV": 3.47}, {"dissociative attachment": "e⁻ + ScCl3(NCMe) → ScCl3⁻ + MeCN", "eV": {"ωB97M-V": -0.55, "PBE0-D3(BJ)": -0.48, "r²SCAN-D4": -0.45, "B2GP-PLYP-D3(BJ)": -0.32, "CCSD(T)": -0.26}, "agreement": "They agree on its sign, and span 0.29 eV (53% of ωB97M-V's).", "of_which_eV": {"zero-point": -0.07, "spin–orbit": 0.0}, "dissociation_energy_of_ScCl3(NCMe)⁻_into_these_in_ωB97M-V_eV": 0.89}, {"ion pair": "e⁻ + ScCl3(NCMe) → ScCl3⁻ + MeCN⁺ + e⁻", "eV": {"ωB97M-V": 11.31, "PBE0-D3(BJ)": 11.3, "r²SCAN-D4": 11.23, "B2GP-PLYP-D3(BJ)": 11.74, "CCSD(T)": 11.88}, "agreement": "They agree on its sign, and span 0.65 eV (6% of ωB97M-V's).", "of_which_eV": {"zero-point": -0.21, "spin–orbit": 0.0}}]}], "notes": ["In ωB97M-V the lowest dissociative ionisation here is e⁻ + ScCl3(NCMe) → ScCl2(NCMe)⁺ + Cl + 2 e⁻, at 11.03 eV. It's the lowest in the other methods too.", "In ωB97M-V the lowest dissociative attachment here is e⁻ + ScCl3(NCMe) → ScCl3⁻ + MeCN, at -0.55 eV. It's the lowest in the other methods too."]}, "structures": [{"species": "ScCl3(NCMe)", "spin": "singlet", "in_ωB97X-D3(BJ)": {"parts": [{"part": "Sc", "count": 1, "Hirshfeld_charge_e": 0.51}, {"part": "Cl", "count": 3, "distances_Å": {"Sc–Cl": 2.292}, "Hirshfeld_charge_e": -0.27}, {"part": "NCMe", "count": 1, "distances_Å": {"Sc–N": 2.238}, "Hirshfeld_charge_e": 0.3}], "angles_degrees": {"Cl–Sc–Cl": [117], "Cl–Sc–N": [100, 101]}, "zero_point_energy_eV": 1.393, "atoms_Å": "Sc 0.000 0.000 0.000; Cl 0.229 -1.837 1.352; Cl -2.021 1.081 0.056; Cl 1.860 1.309 -0.281; C -0.373 -2.130 -4.323; C -0.242 -1.490 -3.025; N -0.141 -0.986 -2.004; H -1.260 -1.742 -4.826; H -0.471 -3.208 -4.183; H 0.513 -1.916 -4.921"}}, {"species": "ScCl3(NCMe)⁺", "spin": "doublet", "⟨S²⟩_in_ωB97M-V": 0.76, "starts_relaxed": {"by the learned potential": 24, "by DFT": 2}, "in_ωB97X-D3(BJ)": {"parts": [{"part": "Sc", "count": 1, "Hirshfeld_charge_e": 0.69, "Hirshfeld_spin": 0.0}, {"part": "Cl", "count": 1, "distances_Å": {"Sc–Cl": 2.218}, "Hirshfeld_charge_e": -0.15, "Hirshfeld_spin": 0.0}, {"part": "Cl", "count": 2, "distances_Å": {"Sc–Cl": 2.371}, "Hirshfeld_charge_e": 0.03, "Hirshfeld_spin": 0.5}, {"part": "NCMe", "count": 1, "distances_Å": {"Sc–N": 2.186}, "Hirshfeld_charge_e": 0.39, "Hirshfeld_spin": 0.0}], "angles_degrees": {"Cl–Sc–Cl": [67, 122], "Cl–Sc–N": [111, 114, 115]}, "zero_point_energy_eV": 1.385, "atoms_Å": "Sc 0.000 0.000 0.000; Cl 0.004 -1.613 1.522; Cl -1.196 2.020 0.331; Cl 1.425 1.885 0.188; C -0.393 -1.883 -4.377; C -0.269 -1.287 -3.062; N -0.170 -0.815 -2.021; H -1.442 -1.862 -4.679; H -0.040 -2.916 -4.334; H 0.210 -1.313 -5.087"}}, {"species": "ScCl3(NCMe)⁻", "spin": "doublet", "⟨S²⟩_in_ωB97M-V": 0.75, "starts_relaxed": {"by the learned potential": 24, "by DFT": 4}, "in_ωB97X-D3(BJ)": {"parts": [{"part": "Sc", "count": 1, "Hirshfeld_charge_e": 0.37, "Hirshfeld_spin": 0.22}, {"part": "Cl", "count": 3, "distances_Å": {"Sc–Cl": 2.374}, "Hirshfeld_charge_e": -0.36, "Hirshfeld_spin": 0.01}, {"part": "NCMe", "count": 1, "distances_Å": {"Sc–N": 2.167}, "Hirshfeld_charge_e": -0.28, "Hirshfeld_spin": 0.73}], "angles_degrees": {"Cl–Sc–Cl": [108, 109, 112], "Cl–Sc–N": [101, 112, 113]}, "zero_point_energy_eV": 1.349, "atoms_Å": "Sc 0.000 0.000 0.000; Cl 0.098 -1.816 1.526; Cl -1.944 1.332 0.300; Cl 1.905 1.388 0.323; C -1.806 -2.016 -2.459; C -0.772 -1.163 -1.805; N 0.291 -0.633 -2.052; H -2.770 -1.505 -2.418; H -1.903 -2.951 -1.903; H -1.542 -2.230 -3.501"}}], "notes_on_the_results": {"doubts": ["ωB97M-V is 0.56 eV from CCSD(T) for e⁻ + ScCl3(NCMe) → ScCl3⁻ + MeCN⁺ + e⁻ (and over 0.35 eV for 1 more threshold), so the main value is unsure."]}, "run_times": ["ωB97X-D3(BJ) relaxations of a neutral species, with its vibrations, and its single points in four functionals and with spin–orbit coupling, and its ions at that structure, its Hartree–Fock orbitals and its dipole in small fields, in PySCF, 2 runs (9 to 10 atoms): 842 to 1,277 s each on 8 vCPUs (AMD EPYC).", "CCSD(T) in a quadruple-zeta basis, in PySCF, 6 runs (10 atoms): 492 to 14,174 s each on 32 vCPUs (AMD EPYC, Intel Xeon).", "search over the ions' shapes, conformers and spins, with the learned potential OrbMol-v2, 4 runs (4 to 10 atoms): 21 to 42 s each on 4 vCPUs (AMD EPYC, Intel Xeon).", "ωB97X-D3(BJ) relaxations of a cation, with its vibrations, and its single points in four functionals and with spin–orbit coupling, in PySCF, 2 runs (9 to 10 atoms): 632 to 1,094 s each on 8 vCPUs (AMD EPYC).", "ωB97X-D3(BJ) relaxations of an anion, with its vibrations, and its single points in four functionals and with spin–orbit coupling, in PySCF, 2 runs (9 to 10 atoms): 1,037 to 2,267 s each on 8 vCPUs (AMD EPYC).", "search over shapes, conformers and spins, with the learned potential OrbMol-v2 (9 atoms): 41 s on 4 vCPUs (AMD EPYC).", "CCSD(T) in a quadruple-zeta basis, in PySCF, 6 runs (9 atoms): 423 to 2,669 s each on 16 vCPUs (AMD EPYC).", "ωB97X-D3(BJ) relaxations of a neutral species, with a single point in ωB97M-V, in PySCF (9 atoms): 137 s on 4 vCPUs (AMD EPYC).", "ωB97X-D3(BJ) relaxations of an anion, with a single point in ωB97M-V, in PySCF (9 atoms): 106 s on 4 vCPUs (AMD EPYC).", "ωB97X-D3(BJ) relaxations of a neutral species, with its vibrations, and its single points in four functionals and with spin–orbit coupling, and its ions at that structure, its Hartree–Fock orbitals and its dipole in small fields, in PySCF, 3 runs (1 to 6 atoms): 20 to 235 s each on 4 vCPUs (AMD EPYC, Intel Xeon).", "CCSD(T) in a quadruple-zeta basis, in PySCF, 5 runs (1 to 6 atoms): 6 to 49 s each on 4 vCPUs (AMD EPYC, Intel Xeon).", "ωB97X-D3(BJ) relaxations of a cation, with its vibrations, and its single points in four functionals and with spin–orbit coupling, in PySCF, 3 runs (1 to 6 atoms): 14 to 417 s each on 4 vCPUs (AMD EPYC).", "ωB97X-D3(BJ) relaxations of an anion, with its vibrations, and its single points in four functionals and with spin–orbit coupling, in PySCF, 2 runs (1 to 4 atoms): 13 to 412 s each on 4 vCPUs (AMD EPYC).", "CCSD(T) in a quadruple-zeta basis, in PySCF, 6 runs (4 atoms): 99 to 1,085 s each on 8 vCPUs (AMD EPYC).", "ωB97X-D3(BJ) relaxations of an anion, in PySCF (6 atoms): 135 s on 4 vCPUs (AMD EPYC)."]}